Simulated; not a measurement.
{"formula": "BaY2Si2O7F2", "space_group": "P-1", "property": "point defect", "of": {"defect": "La on Ba's site"}, "method": {"name": "HSE06 supercell at one k-point, with the atoms held where r²SCAN left them after a search in PBEsol, and corrected for its size", "program": "VASP 6.6.1, with our DFT code for the band gap and the permittivities, and pydefect 0.10.1 for the correction"}, "notes": ["Charges from +1 to −3 were calculated, in a supercell of 84 atoms whose images lie 10.0 Å apart. There, at one mean-value k-point, away from Γ, VASP relaxed 24 defect structures with PBEsol, and then, with r²SCAN, the best at each charge that the defect held. A relaxation stops, often at its first step in the second functional, once it is predicted to gain under 4 meV more in the first or 8 meV in the second, and that gain is counted. One that runs out of steps may have up to 50 meV left. The size correction (after Kumagai and Oba) uses a static permittivity of 9.1 to 10.8 by axis.", "VASP then ran HSE06 on five of the defect's structures and on the perfect cell, with the atoms held. Those are the states that were stable in r²SCAN or might become so, with any other spin that lay lowest in PBEsol but that neither of the two could hold, and the hybrid hasn't tested any other charge. The valence-band top is the perfect cell's highest level, moved by r²SCAN's step from its k-point to the true top, and the gap of 6.9 eV is HSE06's by our DFT code.", "This La has its usual valence at a charge of +1, so at −2 and −3 the last electrons may be trapped on the host's atoms beside it. Only the nearest neighbours are listed, so longer bonds may be left out.", "The remaining notes are on the crystal's structure and ground state.", "The gap in r²SCAN is typically 20 to 30% too narrow, by our tests."], "caution": "Some of these results are doubtful; see the notes after them.", "structure": {"cell": {"a": 5.168, "b": 6.842, "c": 11.744, "alpha": 92.96, "beta": 102.14, "gamma": 111.48}, "sites": [["Ba", "2i", 0.094, 0.3803, 0.2497], ["Y", "2i", 0.1729, 0.2017, 0.624], ["Y", "2i", 0.3166, 0.1948, 0.9559], ["Si", "2i", 0.2722, 0.9321, 0.218], ["Si", "2i", 0.372, 0.7516, 0.5656], ["O", "2i", 0.0215, 0.2737, 0.7909], ["O", "2i", 0.1272, 0.8534, 0.5558], ["O", "2i", 0.1722, 0.0587, 0.1168], ["O", "2i", 0.2942, 0.554, 0.6399], ["O", "2i", 0.3171, 0.0689, 0.3476], ["O", "2i", 0.4253, 0.7027, 0.4395], ["O", "2i", 0.448, 0.1183, 0.7846], ["F", "2i", 0.2862, 0.8261, 0.9457], ["F", "2i", 0.346, 0.4817, 0.0705]], "relaxed_in": "r²SCAN", "starting_structure": "a measured one from the Crystallography Open Database"}, "values": {"host_band_gap_eV": 6.93, "stable_charges": [1, 0, -1, -2, -3], "transition_levels": [{"charges": "+1/0", "above_valence_band_eV": 5.65, "below_conduction_band_eV": 1.28}, {"charges": "0/-1", "above_valence_band_eV": 6.11, "below_conduction_band_eV": 0.82}, {"charges": "-1/-2", "above_valence_band_eV": 6.41, "below_conduction_band_eV": 0.52}, {"charges": "-2/-3", "above_valence_band_eV": 6.92, "below_conduction_band_eV": 0.01}]}, "ground_state": {"method": "r²SCAN", "program": "our DFT code", "energy_above_hull_meV_per_atom": 0, "magnetic_order": "none"}, "notes_on_the_results": {"notes": ["As the Fermi level rises through the gap, the defect's charge goes from +1 to 0, then −1, then −2, then −3. (+1/0) lies 5.65 eV above the valence-band top and 1.28 eV below the conduction-band bottom. (0/−1) lies 6.11 eV above the valence-band top and 0.82 eV below the conduction-band bottom. (−1/−2) lies 6.41 eV above the valence-band top and 0.52 eV below the conduction-band bottom. (−2/−3) lies 6.92 eV above the valence-band top and 0.01 eV below the conduction-band bottom.", "Counting from the valence-band top, the study from r²SCAN's energies, in the same gap, has (+1/0) at 5.57 eV; (0/−1) at 6.15 eV; (−1/−2) at 6.32 eV; (−2/−3) at 6.90 eV.", "At a charge of +1, it has 2 F at 2.39 to 2.50 Å and 7 O at 2.51 to 2.97 Å, where Ba had 2 F at 2.62 to 2.69 Å and 7 O at 2.69 to 3.04 Å. At a charge of 0, with one unpaired electron and 92% of the atoms' spin on one La and one Y, it has 2 F at 2.56 Å and 7 O at 2.58 to 3.09 Å, where Ba had 2 F at 2.62 to 2.69 Å and 7 O at 2.69 to 3.04 Å. At a charge of −1, it has 2 F at 2.43 to 2.66 Å and 7 O at 2.51 to 2.97 Å, where Ba had 2 F at 2.62 to 2.69 Å and 7 O at 2.69 to 3.04 Å, and one O atom has moved 1.1 Å away from the defect's site. At a charge of −2, with one unpaired electron and 89% of the atoms' spin on one La and one Y, it has 2 F at 2.57 to 2.64 Å and 7 O at 2.59 to 2.94 Å, where Ba had 2 F at 2.62 to 2.69 Å and 7 O at 2.69 to 3.04 Å, and one O atom has moved 1.1 Å off its site. At a charge of −3, it has 2 F at 2.54 to 2.74 Å and 7 O at 2.62 to 2.92 Å, where Ba had 2 F at 2.62 to 2.69 Å and 7 O at 2.69 to 3.04 Å, and 2 O atoms have moved 0.9 to 1.1 Å away from the defect's site.", "Where La has a partly filled d or f shell, its levels are less sure, since its structures and spins come from semilocal functionals, and a hybrid too can misplace such a shell. That near the conduction-band bottom, and at so high a charge, (−2/−3) may not lie in the gap at all, given the error of the correction for the cell's size.", "In the study in r²SCAN, the last electron at a charge of −2 and −3 is bound hardly more deeply, if at all, than one that traps itself in the perfect crystal, which gains 0.59 eV with its self-interaction avoided. So it may belong or pass to the host, and those charges may not be stable. HSE06 often makes so wide a gap too narrow, by a few tenths of an eV or, in the widest, by over 2 eV, so levels may lie further from one edge or both than is given, and one just inside the true gap may be missed."], "on_the_method": {"known_error": "Twenty donors' levels were 0.13 eV from measured ones on average, but the eight deeper than 0.1 eV were 0.3 off and the worst 1.2."}}, "run_times": {"this_property": ["Our DFT code, r²SCAN single point (28 atoms, 30 k-points): 21 s on 4 vCPUs (Intel Xeon Platinum 8488C).", "Our DFT code, HSE06 single point with band energies (28 atoms, 18 k-points, bands at 1 k-point): 2.9 min on 16 vCPUs (AMD EPYC).", "Our DFT code, r²SCAN single point with band energies (28 atoms, 72 k-points, bands at 4 k-points): 14 s on 16 vCPUs (AMD EPYC).", "Our DFT code, r²SCAN DFPT Γ-point phonons, permittivity and Born charges with their ground state (28 atoms, 30 k-points, further k-points of its own for the field's response): 90 s on 16 vCPUs (AMD EPYC).", "pydefect, finite-size charge corrections, 30 runs: 2 to 3 s each on 4 vCPUs, summing to 62 s.", "Its runs, timed or not, include those on the perfect crystal, and the semilocal search for the defect's structures."]}}